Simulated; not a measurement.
{"conductor": "IrAl (CsCl type)", "boundary": "Σ5 (001) twist boundary", "disorientation_deg": 36.9, "series": ["The resistance of grain boundaries in IrAl (CsCl type): twist on (001)", "The resistance of the Σ5 (001) twist boundary in cubic conductors"], "method": "Landauer transmission at zero bias between two semi-infinite perfect crystals, from plane-wave PAW DFT in our DFT code, in r²SCAN, PBEsol, LAK (the meta-GGA of Lebeda, Aschebrock and Kümmel) and PBEsol+SOC (with spin–orbit coupling), all on one structure. The junction's potential comes from a slab of 360 atoms, with about 15 Å or more of each crystal, k-points that span 57 Å or more, Fermi–Dirac occupations at 300 K and no search for lower electronic states. Each crystal's potential comes from a bulk run of its own. The plane waves fade out smoothly around 570 eV in r²SCAN, 330 eV in PBEsol, 570 eV in LAK and 330 eV in PBEsol+SOC. The conductance per area, G, is averaged over the electrons' energies at 300 K, with the atoms at rest, and is summed over 1,061 inequivalent k-points in r²SCAN, which the program refined. With G₁ and G₂ the perfect crystals' ballistic conductances, the specific resistance is 1/G − (1/G₁ + 1/G₂)/2, a formula that takes the arriving electrons' directions to be randomised. 1 fΩ m² is 10⁻¹⁵ Ω m². In r²SCAN, PBEsol, LAK and PBEsol+SOC we left out the program's second self-consistent run, at 300 K and on refined k-points.", "structure_found_by": "The clean boundary is flat, ordered and at 0 K. 2,429 trials on interatomic potentials, ranked by the learned potential PET-MAD, proposed its forms, at the crystal's own composition. r²SCAN relaxed the best in a periodic bicrystal, whose boundaries are about 17 Å apart, and this is the lowest that ended soundly, or the simplest that ties with it. It was then set between two perfect crystals at r²SCAN's lattice, which were held at the offset of that bicrystal's grains, and r²SCAN relaxed the 25 Å between them again, in a slab with about 7 Å or more of each.", "tests": "On 15 ordered grain boundaries in 11 conductors, 25 Å of each crystal in the slab changed the resistance by at most 0.5%. Relaxing a region about 10 Å thicker around each of those boundaries changed its resistance by at most 2%. As a second code, SIESTA with TBtrans repeated 200 of our smaller ordered boundaries in PBEsol, on the same structures and by the same formula. Of those, 95 had a guest, and 183 were drawn at random. It gave no result on 2 more. Our DFT code's whole resistance differed from SIESTA's by a median 1.3%, and by at most 20%.", "lab_check": "We found no usable measurement of the resistance of a boundary or fault in such a compound. On elemental metals' clean boundaries this method missed its lab check, as in earlier studies, since real polycrystals resisted up to several times as much.", "doubts": ["Some of these results are doubtful; see the notes after them."], "results": {"r²SCAN": {"specific_resistance_fOhm_m2": 14.7, "conductance_per_fOhm_m2": 0.05629, "perfect_crystal's_ballistic_conductance_per_fOhm_m2": 0.324, "percent_of_channels_reflected": 82.7, "percent_that_must_reflect_for_want_of_a_channel_at_the_same_wavevector_of_this_cell": 5.0, "program's_estimate_of_the_k_sum's_error_in_the_conductance_percent": 0.9}, "PBEsol": {"specific_resistance_fOhm_m2": 12.4, "conductance_per_fOhm_m2": 0.06532, "perfect_crystal's_ballistic_conductance_per_fOhm_m2": 0.343, "percent_of_channels_reflected": 81.0, "percent_that_must_reflect_for_want_of_a_channel_at_the_same_wavevector_of_this_cell": 6.0, "program's_estimate_of_the_k_sum's_error_in_the_conductance_percent": 0.8}, "LAK": {"specific_resistance_fOhm_m2": 18.2, "conductance_per_fOhm_m2": 0.0463, "perfect_crystal's_ballistic_conductance_per_fOhm_m2": 0.291, "percent_of_channels_reflected": 84.1, "percent_that_must_reflect_for_want_of_a_channel_at_the_same_wavevector_of_this_cell": 4.0, "program's_estimate_of_the_k_sum's_error_in_the_conductance_percent": 0.9}, "PBEsol+SOC": {"specific_resistance_fOhm_m2": 9.81, "conductance_per_fOhm_m2": 0.07741, "perfect_crystal's_ballistic_conductance_per_fOhm_m2": 0.322, "percent_of_channels_reflected": 75.9, "percent_that_must_reflect_for_want_of_a_channel_at_the_same_wavevector_of_this_cell": 6.0, "program's_estimate_of_the_k_sum's_error_in_the_conductance_percent": 0.8}}, "range_across_methods_as_percent_of_their_mean": 60.7, "resistivity_that_one_such_boundary_across_a_line_every_10_nm_would_add_uOhm_cm": {"r²SCAN": 147, "PBEsol": 124, "LAK": 182, "PBEsol+SOC": 98.1}, "copper_calculated_likewise": {"boundary": "Σ5 (210)[001] symmetric tilt boundary", "specific_resistance_fOhm_m2": {"r²SCAN": 0.142, "PBEsol": 0.14, "LAK": 0.146}, "this_boundary's_over_that": {"r²SCAN": 100, "PBEsol": 89, "LAK": 120}}, "the_boundary": {"about": "In r²SCAN, for the clean boundary in the periodic bicrystal. A bond joins unlike atoms within 3.24 Å. An atom is disturbed if its neighbours lie, as a root mean square, over a tenth of the shortest bond from their places in either grain.", "lattice_constants_A": [2.994, 2.994, 2.994], "energy_J_m2": 1.558, "excess_volume_A3_per_A2": 0.62, "repeat's_area_A2": 89.6, "the_boundary's_plane_is": "no mirror or glide plane", "disturbed_atoms_per_nm2": 40.2, "net_bonds_missing_per_nm2": 17.9, "shortest_distances_A": {"bicrystal": {"Al–Al": 2.75, "Al–Ir": 2.4, "Ir–Ir": 2.94}, "bulk": {"Al–Al": 2.99, "Al–Ir": 2.59, "Ir–Ir": 2.99}}}, "its_electrons": {"method": "r²SCAN", "percent_reflected_at_0.15_eV_below_the_Fermi_level_at_it_and_0.15_eV_above": [78, 84, 76], "least_and_most_Bader_charge_e": {"between_the_crystals": {"Ir": [-2.66, -1.75], "Al": [2.05, 2.33]}, "in_the_lower_crystal": {"Al": 2.33, "Ir": -2.31}}}, "structure": {"repeat_in_the_plane_A": [[9.4666, 0.0, 0.0], [0.0, 9.4666, 0.0]], "lower_crystal": {"fills_the_heights_below_A": 5.541, "vectors_A": [[2.84, -0.9467, 0.0], [0.9467, 2.84, 0.0], [0.0, 0.0, 2.9936]], "atoms_A": [["Ir", 5.207, 6.153, 9.283], ["Al", 7.1, 7.1, 10.78]]}, "atoms_between_A": [["Ir", 5.208, 6.154, 6.292], ["Ir", 6.154, 8.994, 6.3], ["Ir", 7.1, 2.368, 6.292], ["Ir", 8.048, 5.207, 6.296], ["Ir", 8.994, 8.048, 6.292], ["Ir", 0.474, 1.422, 6.296], ["Ir", 1.42, 4.261, 6.303], ["Ir", 2.366, 7.099, 6.296], ["Ir", 3.314, 0.474, 6.292], ["Ir", 4.259, 3.315, 6.296], ["Al", 7.102, 7.101, 7.805], ["Al", 8.048, 0.476, 7.805], ["Al", 8.994, 3.315, 7.808], ["Al", 0.475, 6.155, 7.808], ["Al", 1.421, 8.995, 7.804], ["Al", 2.367, 2.368, 7.808], ["Al", 3.314, 5.208, 7.808], ["Al", 4.26, 8.047, 7.805], ["Al", 5.207, 1.422, 7.805], ["Al", 6.154, 4.262, 7.804], ["Ir", 3.315, 0.474, 9.274], ["Ir", 8.05, 5.209, 9.285], ["Ir", 5.209, 6.156, 9.274], ["Ir", 7.1, 2.368, 9.273], ["Ir", 8.994, 8.05, 9.273], ["Ir", 4.259, 3.315, 9.285], ["Ir", 2.368, 7.1, 9.285], ["Ir", 0.474, 1.424, 9.285], ["Ir", 1.421, 4.262, 9.305], ["Ir", 6.154, 8.996, 9.296], ["Al", 6.155, 4.263, 10.814], ["Al", 1.421, 8.996, 10.814], ["Al", 7.102, 7.105, 10.819], ["Al", 5.208, 1.421, 10.819], ["Al", 8.046, 0.477, 10.819], ["Al", 4.264, 8.049, 10.819], ["Al", 0.479, 6.163, 10.825], ["Al", 8.988, 3.32, 10.825], ["Al", 3.321, 5.206, 10.825], ["Al", 2.364, 2.363, 10.826], ["Ir", 3.319, 0.469, 12.252], ["Ir", 7.094, 2.367, 12.251], ["Ir", 8.991, 8.058, 12.251], ["Ir", 5.216, 6.161, 12.252], ["Ir", 8.052, 5.223, 12.274], ["Ir", 2.381, 7.1, 12.273], ["Ir", 4.258, 3.304, 12.275], ["Ir", 0.463, 1.427, 12.276], ["Ir", 1.422, 4.264, 12.32], ["Ir", 6.155, 8.997, 12.318], ["Al", 6.156, 4.265, 13.809], ["Al", 1.422, 8.998, 13.809], ["Al", 0.485, 6.175, 13.852], ["Al", 8.979, 3.328, 13.853], ["Al", 3.333, 5.201, 13.854], ["Al", 2.359, 2.354, 13.855], ["Al", 8.0, 0.479, 13.917], ["Al", 5.207, 1.376, 13.918], ["Al", 7.103, 7.153, 13.918], ["Al", 4.311, 8.05, 13.918], ["Ir", 7.088, 2.427, 15.228], ["Ir", 9.05, 8.066, 15.228], ["Ir", 3.26, 0.463, 15.231], ["Ir", 5.224, 6.103, 15.232], ["Ir", 8.04, 5.223, 15.305], ["Ir", 2.379, 7.115, 15.303], ["Ir", 4.274, 3.308, 15.308], ["Ir", 0.464, 1.414, 15.309], ["Ir", 1.423, 4.267, 15.357], ["Ir", 6.156, 9.0, 15.49], ["Al", 2.373, 2.395, 16.77], ["Al", 9.017, 3.316, 16.771], ["Al", 3.296, 5.221, 16.774], ["Al", 0.468, 6.141, 16.774], ["Al", 1.43, 9.003, 17.086], ["Al", 6.162, 4.274, 17.086], ["Al", 5.206, 7.139, 17.404], ["Al", 4.288, 0.502, 17.406], ["Al", 8.035, 8.061, 17.407], ["Al", 7.114, 1.419, 17.409], ["Ir", 1.429, 4.281, 18.689], ["Ir", 6.162, 9.014, 18.82], ["Ir", 9.016, 0.508, 18.871], ["Ir", 5.204, 2.4, 18.873], ["Ir", 7.121, 6.163, 18.875], ["Ir", 3.313, 8.058, 18.877], ["Ir", 0.499, 7.178, 18.947], ["Ir", 4.326, 5.213, 18.949], ["Ir", 8.001, 3.351, 18.95], ["Ir", 2.362, 1.387, 18.952], ["Al", 2.378, 6.125, 20.256], ["Al", 9.054, 5.23, 20.257], ["Al", 3.273, 3.335, 20.257], ["Al", 0.482, 2.439, 20.258], ["Al", 8.074, 8.079, 20.32], ["Al", 7.101, 1.459, 20.321], ["Al", 5.227, 7.106, 20.322], ["Al", 4.254, 0.486, 20.323], ["Al", 1.43, 9.016, 20.367], ["Al", 6.163, 4.282, 20.367], ["Ir", 6.164, 9.017, 21.858], ["Ir", 1.431, 4.283, 21.861], ["Ir", 9.0, 0.509, 21.901], ["Ir", 5.205, 2.386, 21.902], ["Ir", 7.123, 6.181, 21.902], ["Ir", 3.328, 8.058, 21.903], ["Ir", 0.491, 7.12, 21.926], ["Ir", 4.267, 5.223, 21.927], ["Ir", 2.37, 1.447, 21.928], ["Ir", 8.061, 3.344, 21.927], ["Al", 8.064, 8.075, 23.346], ["Al", 7.107, 1.451, 23.346], ["Al", 5.222, 7.117, 23.347], ["Al", 4.264, 0.493, 23.347], ["Al", 2.378, 6.175, 23.353], ["Al", 3.322, 3.337, 23.353], ["Al", 9.006, 5.231, 23.353], ["Al", 0.484, 2.393, 23.353], ["Al", 1.431, 9.017, 23.357], ["Al", 6.164, 4.284, 23.357], ["Ir", 6.165, 9.018, 24.87], ["Ir", 1.431, 4.285, 24.878], ["Ir", 9.002, 0.499, 24.887], ["Ir", 7.112, 6.18, 24.888], ["Ir", 5.218, 2.389, 24.888], ["Ir", 3.327, 8.071, 24.888], ["Ir", 0.486, 7.124, 24.901], ["Ir", 4.271, 5.23, 24.901], ["Ir", 2.376, 1.446, 24.901], ["Ir", 8.059, 3.34, 24.901], ["Al", 8.059, 8.073, 26.36], ["Al", 5.219, 7.125, 26.361], ["Al", 4.271, 0.499, 26.361], ["Al", 3.326, 3.338, 26.364], ["Al", 7.111, 1.446, 26.36], ["Al", 2.379, 6.18, 26.364], ["Al", 1.432, 9.019, 26.365], ["Al", 0.484, 2.392, 26.364], ["Al", 9.004, 5.233, 26.364], ["Al", 6.165, 4.286, 26.365], ["Ir", 7.111, 6.181, 27.871], ["Ir", 6.165, 9.02, 27.865], ["Ir", 5.219, 2.391, 27.871], ["Ir", 4.272, 5.232, 27.876], ["Ir", 3.327, 8.074, 27.871], ["Ir", 2.378, 1.446, 27.876], ["Ir", 1.432, 4.286, 27.868], ["Ir", 0.486, 7.126, 27.876], ["Ir", 9.004, 0.499, 27.871], ["Ir", 8.059, 3.34, 27.876], ["Al", 8.059, 8.074, 29.361], ["Al", 7.112, 1.447, 29.361], ["Al", 6.166, 4.287, 29.361], ["Al", 5.219, 7.127, 29.361], ["Al", 4.273, 0.5, 29.361], ["Al", 3.326, 3.34, 29.361], ["Al", 2.379, 6.181, 29.361], ["Al", 1.432, 9.02, 29.361], ["Al", 0.485, 2.393, 29.361], ["Al", 9.005, 5.234, 29.361]], "upper_crystal": {"fills_the_heights_above_A": 30.107, "vectors_A": [[2.84, 0.9467, 0.0], [-0.9467, 2.84, 0.0], [0.0, 0.0, 2.9936]], "atoms_A": [["Ir", -2.354, 6.181, 24.868], ["Al", -1.407, 8.075, 26.364]]}}, "notes_on_the_results": {"doubts": ["Few or none of the search's random starts led straight to this form, so a lower one may well exist.", "In the transmission's longer slab r²SCAN leaves a force of 0.13 eV/Å on a relaxed atom."]}, "run_times": ["r²SCAN relaxation between two leads, in our DFT code (260 atoms): 484 s on 32 vCPUs (AMD EPYC).", "r²SCAN transmission in our DFT code (360 atoms): 1,345 s on one H100.", "PBEsol transmission in our DFT code (360 atoms): 1,347 s on one H100.", "LAK transmission in our DFT code (360 atoms): 1,335 s on one H100.", "transmission in our DFT code, with no result as it ran out of memory: 453 s on one H100.", "PBEsol+SOC transmission in our DFT code, in which at least one calculation stopped for want of memory: 1,312 s on 32 vCPUs (Intel Xeon).", "PBEsol+SOC transmission in our DFT code (360 atoms): 4,628 s on one H100."]}